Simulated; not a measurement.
{"subject": "A step of wet etching: the Ge–O bond of Ge(OH)F₂–OGe(OH)₃, attacked in water by OH⁻, with 3 further water molecules", "context": "The cluster is a free molecule that stands for one site of GeO₂, with no lattice to hold it. The etchant is met in TMAH, KOH and ammonia baths. Clusters and etchants are crossed systematically, so this needn't be a workable etch, and one step's rate isn't a film's etch rate.", "cluster_smiles": "[OH][Ge]([OH])([OH])[O:2][Ge:1]([OH])([F])[F]", "etchant_smiles": "[OH-:3]", "numbered_atoms": "1 is the centre, 2 leaves it, and 3 or an atom like it attacks. Protons on N, O, S and halogens are free to move, so the names are of the starting forms.", "total_charge": -1, "method": {"search": "A learned potential (OrbMol-v2), with a correction for the solvent that we fitted to DFT, searched at random for the complexes, intermediates and saddles, with protons passing directly or by way of the other molecules. It kept only paths on which the named etchant breaks the named bond, though a water may bind the centre too, and which leave the cluster's other bonds whole. So an attack by another of the molecules, on another bond or on a capping group may be faster. Most of that search ran on a quicker network that we taught to copy the potential, which then refined the lowest. All structures are closed shells, so no path by way of radicals, or of the solid's own electrons and holes, was searched.", "structures_and_vibrations": "B3LYP-D4 in PySCF, in a C-PCM continuum of water with SMD's radii (but at least 2 Å for metals), then converged the lowest candidates, followed each saddle downhill to both its ends by relaxations in short steps, and gave the vibrations, by differences of its forces. Its basis is def2-SVP on H to F, and def2-TZVP on heavier atoms without the main groups' f functions, with diffuse functions on N, chalcogens and halogens. Every structure, vibration and energy here is from DFT or beyond. ", "energies": "Final energies are single points by PySCF, in the def2-TZVPD basis with density fitting, in SMD's continuum of water at 25 °C, with SMD18's radii for Br and I and at least 2 Å for each metal. Elements past Kr have def2's scalar-relativistic core potentials, and there is no other relativity, no spin–orbit coupling and no counterpoise correction. The second continuum is C-PCM, with 1.2 times the van der Waals radii (1.32 Å for H, and at least 2.4 Å for metals) and no surface tensions. The values in a vacuum are on the same structures. There most ions with two or more negative charges don't bind their last electrons, which only the basis holds in. CCSD(T) is a composite estimate of its basis limit in a vacuum, with ωB97M-V's solvation energy added: Hartree–Fock in quadruple zeta, MP2's correlation extrapolated from triple and quadruple zeta (both by PySCF), and Psi4's DLPNO-CCSD(T) less its local MP2 in triple zeta, with its normal cut-offs, but for a tight one on pairs and looser ones on triples. The bases are jun-cc-pV(n+d)Z for H, B to F and Al to Cl, cc-pwCVnZ for the d block, and aug-cc-pwCVnZ less its highest diffuse shell for the heavier p block, with core potentials from Cu on. The d block's outer cores and the heavier p block's d shells are correlated, and other cores are frozen. On 14 small reactions of ours, the local approximation was 0.014 eV (0.6% of their mean size) from canonical CCSD(T) on average, and at most 0.04 eV (3%), and bound every complex a little too weakly.", "charges_and_bond_orders": "Charges, Wiberg's bond orders (both in intrinsic atomic orbitals) and frontier levels are ωB97M-V's in SMD. Atoms are numbered by their lines in that point's own structure, and angles are in degrees.", "free_energies": "A free energy adds to each method's energy the zero-point and thermal terms of a rigid rotor and harmonic oscillator, with Grimme's free-rotor entropy for soft modes, at 1 mol/L. Each state is the lowest arrangement that was found for it, with no symmetry number or entropy of conformers, so values are for one bond. Changes of conformer and of hydrogen bonds, the moves of protons away from an intermediate's centre or within the reactants' and products' complexes, and a metal's uptake of water are all taken to be fast.", "barriers_and_rates": "The barrier is the largest rise in free energy along the path, from the separate reactants, their complex, or any intermediate that is reached before that rise's top. B3LYP-D4, with estimated thermal terms, judges which minima off the path are so reached. But where such a minimum seemed deep enough to raise the barrier, and its way in lay within about 30 kJ/mol of that top, ωB97M-V at 25 °C settles it for all methods. Every method's barrier is along the path that is lowest by ωB97M-V, which needn't be its own lowest. Rates are Eyring's, with no tunnelling or recrossing. The continuum is that of pure water at 25 °C at every temperature, which is a rough stand-in for a hot or concentrated bath, and its own entropy is counted in the energy. Bringing molecules together costs a gas's entropy here, so a barrier from the separate reactants probably grows too fast with temperature, by roughly 15 kJ/mol in 100 K, and these rates give no reliable activation energy."}, "known_errors": "These calculations missed their check against measurements, in every method. On 31 measured rates of molecules in water, ωB97M-V's barriers are 13 kJ/mol (17%) off on average, which is over a hundredfold in rate. It orders 49 of 53 clearly different pairs of molecules' rates rightly, but its differences are about as far off as the measured ones are large. Against 19 etch rates of Si, Ge and their compounds, each taken as one site's barrier, it's 27 kJ/mol (30%) off, and orders only 16 of 21 clear pairs rightly, so it doesn't predict selectivities. Its 22 activation energies are 30 kJ/mol (51%) too low on average. No molecule tested an oxidation, fluoride's attack on Si, or any bond of Si or Ge but Si–O, and nothing tested HfO₂, ZrO₂, a low-k film or any III–V compound but AlN. Water's own path also runs in such a bath, so a barrier above water's doesn't mean that this etchant slows the step. In our own tests, three new searches in place of the one, with an earlier and less thorough way of following them up, moved 102 barriers by 4 kJ/mol (6%) on average, 13 of them by over 10, and by at most 26. Converging and vibrating the structures again in a triple-zeta basis on every atom moved 21 smaller cases' barriers by 1.2 kJ/mol (1.4%) on average, and by at most 4. The forces leave out the grid's response. Adding it, on a finer grid, moved 34 structures' free energies by 0.3 kJ/mol on average (0.4% of a typical barrier), and by at most 3.", "separate_reactants": {"about": "The zero of every level is the cluster alone at 1 mol/L, and the etchant together with its waters at 1 mol/L, each in the continuum.", "cluster": {"centre": "Ge6", "centre's_charge": 1.93, "centre's_neighbours": [{"atoms": "Ge6–O5", "group": "O(Ge), which leaves", "length_ang": 1.744, "bond_order": 0.81, "charge": -0.93, "hydrogen_bonds_accepted": 0}, {"atoms": "Ge6–O7", "group": "OH", "length_ang": 1.748, "bond_order": 0.84, "charge": -0.85, "hydrogen_bonds_accepted": 0, "angle_from_the_leaving_atom": 116}, {"atoms": "Ge6–F8", "group": "F", "length_ang": 1.743, "bond_order": 0.66, "charge": -0.56, "hydrogen_bonds_accepted": 0, "angle_from_the_leaving_atom": 109}, {"atoms": "Ge6–F9", "group": "F", "length_ang": 1.743, "bond_order": 0.66, "charge": -0.56, "hydrogen_bonds_accepted": 0, "angle_from_the_leaving_atom": 109}], "highest_filled_eV": -11.834, "lowest_empty_eV": 0.114}, "etchant_with_its_waters": {"molecules": "OH⁻ + 3 H₂O", "highest_filled_eV": -9.85}}, "mechanism": "associative: the centre takes a new group, and the bond breaks afterwards", "lowest_path_found": [{"point": "the reactants' complex", "molecules": "Ge₂H₃O₅F₂⁻ + 4 H₂O", "free_energy_at_25_C_kJ_per_mol": {"ωB97M-V": -41.5, "PBE0-D3(BJ)": -44.1, "r²SCAN-D4": -50.9, "LC-ωPBE-D3(BJ)": -33.4, "ωB97M-V in C-PCM": -51.1}, "energy_without_thermal_terms_by_ωB97M-V_kJ_per_mol": -133.2, "centre": "Ge6", "centre's_charge": 1.82, "centre's_neighbours": [{"atoms": "Ge6–O5", "group": "O(Ge), which leaves", "length_ang": 1.765, "bond_order": 0.75, "charge": -0.94, "hydrogen_bonds_accepted": 0}, {"atoms": "Ge6–O7", "group": "O", "length_ang": 1.693, "bond_order": 1.1, "charge": -1.01, "hydrogen_bonds_accepted": 2, "angle_from_the_leaving_atom": 121}, {"atoms": "Ge6–F8", "group": "F", "length_ang": 1.78, "bond_order": 0.58, "charge": -0.57, "hydrogen_bonds_accepted": 1, "angle_from_the_leaving_atom": 103}, {"atoms": "Ge6–F9", "group": "F", "length_ang": 1.768, "bond_order": 0.61, "charge": -0.58, "hydrogen_bonds_accepted": 0, "angle_from_the_leaving_atom": 103}]}, {"point": "saddle 1", "what": "Between the two ends of its descents, Ge6–O11 forms.", "unstable_mode_per_cm": "78i", "that_mode_mostly_changes": ["Ge6–O11"], "free_energy_at_25_C_kJ_per_mol": {"ωB97M-V": -27.7, "PBE0-D3(BJ)": -19.3, "r²SCAN-D4": -32.3, "LC-ωPBE-D3(BJ)": -16.1, "ωB97M-V in C-PCM": -38.3}, "energy_without_thermal_terms_by_ωB97M-V_kJ_per_mol": -113.3, "note": "By ωB97M-V, with the thermal terms, it lies under a neighbouring minimum, and so is no barrier from that side.", "centre": "Ge6", "centre's_charge": 1.77, "centre's_neighbours": [{"atoms": "Ge6–O5", "group": "O(Ge), which leaves", "length_ang": 1.78, "bond_order": 0.72, "charge": -0.94, "hydrogen_bonds_accepted": 0}, {"atoms": "Ge6–O7", "group": "O", "length_ang": 1.712, "bond_order": 1.03, "charge": -1.02, "hydrogen_bonds_accepted": 2, "angle_from_the_leaving_atom": 126}, {"atoms": "Ge6–F8", "group": "F", "length_ang": 1.789, "bond_order": 0.57, "charge": -0.58, "hydrogen_bonds_accepted": 0, "angle_from_the_leaving_atom": 110}, {"atoms": "Ge6–F9", "group": "F", "length_ang": 1.815, "bond_order": 0.54, "charge": -0.62, "hydrogen_bonds_accepted": 0, "angle_from_the_leaving_atom": 93}, {"atoms": "Ge6–O11", "group": "OH₂", "length_ang": 2.298, "bond_order": 0.23, "charge": -0.73, "hydrogen_bonds_accepted": 0, "angle_from_the_leaving_atom": 85}]}, {"point": "intermediate 1", "what": "an adduct", "molecules": "Ge₂H₅O₆F₂⁻ + 3 H₂O", "free_energy_at_25_C_kJ_per_mol": {"ωB97M-V": -18.6, "PBE0-D3(BJ)": -14.4, "r²SCAN-D4": -25.8, "LC-ωPBE-D3(BJ)": -8.1, "ωB97M-V in C-PCM": -22.6}, "energy_without_thermal_terms_by_ωB97M-V_kJ_per_mol": -111.5, "centre": "Ge6", "centre's_charge": 1.76, "centre's_neighbours": [{"atoms": "Ge6–O5", "group": "O(Ge), which leaves", "length_ang": 1.796, "bond_order": 0.69, "charge": -0.95, "hydrogen_bonds_accepted": 0}, {"atoms": "Ge6–O7", "group": "O", "length_ang": 1.711, "bond_order": 1.05, "charge": -1.08, "hydrogen_bonds_accepted": 1, "angle_from_the_leaving_atom": 127}, {"atoms": "Ge6–F8", "group": "F", "length_ang": 1.838, "bond_order": 0.51, "charge": -0.64, "hydrogen_bonds_accepted": 0, "angle_from_the_leaving_atom": 92}, {"atoms": "Ge6–F9", "group": "F", "length_ang": 1.788, "bond_order": 0.58, "charge": -0.6, "hydrogen_bonds_accepted": 0, "angle_from_the_leaving_atom": 108}, {"atoms": "Ge6–O13", "group": "OH₂", "length_ang": 2.175, "bond_order": 0.29, "charge": -0.72, "hydrogen_bonds_accepted": 0, "angle_from_the_leaving_atom": 88}]}, {"point": "saddle 2", "what": "Between the two ends of its descents, H17 moves from O11 to O7.", "unstable_mode_per_cm": "728i", "that_mode_mostly_changes": ["O11–H17", "O7–H17"], "free_energy_at_25_C_kJ_per_mol": {"ωB97M-V": -19.2, "PBE0-D3(BJ)": -21.1, "r²SCAN-D4": -35.1, "LC-ωPBE-D3(BJ)": -13.4, "ωB97M-V in C-PCM": -29.2}, "energy_without_thermal_terms_by_ωB97M-V_kJ_per_mol": -102.3, "note": "By ωB97M-V, with the thermal terms, it lies under a neighbouring minimum, and so is no barrier from that side.", "centre": "Ge6", "centre's_charge": 1.8, "centre's_neighbours": [{"atoms": "Ge6–O5", "group": "O(Ge), which leaves", "length_ang": 1.787, "bond_order": 0.71, "charge": -0.95, "hydrogen_bonds_accepted": 0}, {"atoms": "Ge6–O7", "group": "OH", "length_ang": 1.738, "bond_order": 0.9, "charge": -0.98, "hydrogen_bonds_accepted": 0, "angle_from_the_leaving_atom": 125}, {"atoms": "Ge6–F8", "group": "F", "length_ang": 1.831, "bond_order": 0.52, "charge": -0.64, "hydrogen_bonds_accepted": 0, "angle_from_the_leaving_atom": 93}, {"atoms": "Ge6–F9", "group": "F", "length_ang": 1.781, "bond_order": 0.59, "charge": -0.59, "hydrogen_bonds_accepted": 0, "angle_from_the_leaving_atom": 112}, {"atoms": "Ge6–O13", "group": "OH₂", "length_ang": 2.098, "bond_order": 0.34, "charge": -0.71, "hydrogen_bonds_accepted": 0, "angle_from_the_leaving_atom": 90}], "other_changing_bonds": [{"atoms": "O7–H17", "length_ang": 1.165, "bond_order": 0.47}, {"atoms": "O11–H17", "length_ang": 1.265, "bond_order": 0.39}]}, {"point": "intermediate 2", "what": "an adduct", "molecules": "Ge₂H₅O₆F₂⁻ + 3 H₂O", "free_energy_at_25_C_kJ_per_mol": {"ωB97M-V": -32.6, "PBE0-D3(BJ)": -31.1, "r²SCAN-D4": -45.2, "LC-ωPBE-D3(BJ)": -25.2, "ωB97M-V in C-PCM": -40.4}, "energy_without_thermal_terms_by_ωB97M-V_kJ_per_mol": -129.5, "centre": "Ge6", "centre's_charge": 1.83, "centre's_neighbours": [{"atoms": "Ge6–O5", "group": "O(Ge), which leaves", "length_ang": 1.762, "bond_order": 0.78, "charge": -0.95, "hydrogen_bonds_accepted": 0}, {"atoms": "Ge6–O7", "group": "OH₂", "length_ang": 1.989, "bond_order": 0.42, "charge": -0.7, "hydrogen_bonds_accepted": 0, "angle_from_the_leaving_atom": 96}, {"atoms": "Ge6–F8", "group": "F", "length_ang": 1.779, "bond_order": 0.6, "charge": -0.59, "hydrogen_bonds_accepted": 0, "angle_from_the_leaving_atom": 113}, {"atoms": "Ge6–F9", "group": "F", "length_ang": 1.827, "bond_order": 0.53, "charge": -0.63, "hydrogen_bonds_accepted": 0, "angle_from_the_leaving_atom": 94}, {"atoms": "Ge6–O13", "group": "OH", "length_ang": 1.795, "bond_order": 0.73, "charge": -0.84, "hydrogen_bonds_accepted": 1, "angle_from_the_leaving_atom": 124}]}, {"point": "saddle 3", "what": "Between the two ends of its descents, H16 moves from O13 to O4 and H23 moves from O10 to O13.", "unstable_mode_per_cm": "899i", "that_mode_mostly_changes": ["O13–H23", "O10–H23", "O4–H16", "O13–H16"], "free_energy_at_25_C_kJ_per_mol": {"ωB97M-V": -33.8, "PBE0-D3(BJ)": -38.0, "r²SCAN-D4": -53.2, "LC-ωPBE-D3(BJ)": -31.4, "ωB97M-V in C-PCM": -43.3}, "energy_without_thermal_terms_by_ωB97M-V_kJ_per_mol": -113.0, "note": "By ωB97M-V, with the thermal terms, it lies under a neighbouring minimum, and so is no barrier from that side.", "centre": "Ge6", "centre's_charge": 1.82, "centre's_neighbours": [{"atoms": "Ge6–O5", "group": "O(Ge), which leaves", "length_ang": 1.779, "bond_order": 0.73, "charge": -0.95, "hydrogen_bonds_accepted": 0}, {"atoms": "Ge6–O7", "group": "OH", "length_ang": 1.805, "bond_order": 0.71, "charge": -0.84, "hydrogen_bonds_accepted": 1, "angle_from_the_leaving_atom": 119}, {"atoms": "Ge6–F8", "group": "F", "length_ang": 1.843, "bond_order": 0.51, "charge": -0.64, "hydrogen_bonds_accepted": 0, "angle_from_the_leaving_atom": 91}, {"atoms": "Ge6–F9", "group": "F", "length_ang": 1.79, "bond_order": 0.58, "charge": -0.6, "hydrogen_bonds_accepted": 0, "angle_from_the_leaving_atom": 118}, {"atoms": "Ge6–O10", "group": "OH₂", "length_ang": 1.906, "bond_order": 0.52, "charge": -0.77, "hydrogen_bonds_accepted": 0, "angle_from_the_leaving_atom": 98}], "other_changing_bonds": [{"atoms": "O4–H16", "length_ang": 1.323, "bond_order": 0.33}, {"atoms": "O10–H23", "length_ang": 1.177, "bond_order": 0.45}, {"atoms": "O13–H16", "length_ang": 1.12, "bond_order": 0.52}, {"atoms": "O13–H23", "length_ang": 1.244, "bond_order": 0.39}]}, {"point": "intermediate 3", "what": "an adduct", "molecules": "Ge₂H₅O₆F₂⁻ + 3 H₂O", "free_energy_at_25_C_kJ_per_mol": {"ωB97M-V": -107.8, "PBE0-D3(BJ)": -97.7, "r²SCAN-D4": -110.1, "LC-ωPBE-D3(BJ)": -98.2, "ωB97M-V in C-PCM": -122.8}, "energy_without_thermal_terms_by_ωB97M-V_kJ_per_mol": -199.3, "centre": "Ge6", "centre's_charge": 1.79, "centre's_neighbours": [{"atoms": "Ge6–O5", "group": "O(Ge), which leaves", "length_ang": 1.791, "bond_order": 0.7, "charge": -0.95, "hydrogen_bonds_accepted": 0}, {"atoms": "Ge6–O7", "group": "OH", "length_ang": 1.79, "bond_order": 0.75, "charge": -0.88, "hydrogen_bonds_accepted": 0, "angle_from_the_leaving_atom": 119}, {"atoms": "Ge6–F8", "group": "F", "length_ang": 1.886, "bond_order": 0.45, "charge": -0.64, "hydrogen_bonds_accepted": 1, "angle_from_the_leaving_atom": 91}, {"atoms": "Ge6–F9", "group": "F", "length_ang": 1.857, "bond_order": 0.47, "charge": -0.62, "hydrogen_bonds_accepted": 1, "angle_from_the_leaving_atom": 89}, {"atoms": "Ge6–O13", "group": "OH", "length_ang": 1.804, "bond_order": 0.71, "charge": -0.85, "hydrogen_bonds_accepted": 1, "angle_from_the_leaving_atom": 119}]}, {"point": "saddle 4", "what": "Between the two ends of its descents, Ge6–O13 forms.", "unstable_mode_per_cm": "90i", "that_mode_mostly_changes": ["Ge6–O13"], "free_energy_at_25_C_kJ_per_mol": {"ωB97M-V": -69.1, "PBE0-D3(BJ)": -55.3, "r²SCAN-D4": -69.7, "LC-ωPBE-D3(BJ)": -57.5, "ωB97M-V in C-PCM": -86.6}, "energy_without_thermal_terms_by_ωB97M-V_kJ_per_mol": -156.8, "centre": "Ge6", "centre's_charge": 1.78, "centre's_neighbours": [{"atoms": "Ge6–O5", "group": "O(Ge), which leaves", "length_ang": 1.838, "bond_order": 0.61, "charge": -0.96, "hydrogen_bonds_accepted": 0}, {"atoms": "Ge6–O7", "group": "OH", "length_ang": 1.823, "bond_order": 0.68, "charge": -0.85, "hydrogen_bonds_accepted": 1, "angle_from_the_leaving_atom": 90}, {"atoms": "Ge6–F8", "group": "F", "length_ang": 1.796, "bond_order": 0.56, "charge": -0.61, "hydrogen_bonds_accepted": 0, "angle_from_the_leaving_atom": 93}, {"atoms": "Ge6–F9", "group": "F", "length_ang": 1.856, "bond_order": 0.5, "charge": -0.64, "hydrogen_bonds_accepted": 0, "angle_from_the_leaving_atom": 175}, {"atoms": "Ge6–O10", "group": "OH", "length_ang": 1.824, "bond_order": 0.68, "charge": -0.84, "hydrogen_bonds_accepted": 1, "angle_from_the_leaving_atom": 89}, {"atoms": "Ge6–O13", "group": "OH₂", "length_ang": 2.823, "bond_order": 0.09, "charge": -0.8, "hydrogen_bonds_accepted": 0, "angle_from_the_leaving_atom": 95}]}, {"point": "intermediate 4", "what": "an adduct", "molecules": "Ge₂H₇O₇F₂⁻ + 2 H₂O", "free_energy_at_25_C_kJ_per_mol": {"ωB97M-V": -80.6, "PBE0-D3(BJ)": -67.6, "r²SCAN-D4": -84.5, "LC-ωPBE-D3(BJ)": -69.8, "ωB97M-V in C-PCM": -92.8}, "energy_without_thermal_terms_by_ωB97M-V_kJ_per_mol": -174.0, "centre": "Ge6", "centre's_charge": 1.75, "centre's_neighbours": [{"atoms": "Ge6–O5", "group": "O(Ge), which leaves", "length_ang": 1.855, "bond_order": 0.6, "charge": -0.97, "hydrogen_bonds_accepted": 0}, {"atoms": "Ge6–O7", "group": "OH", "length_ang": 1.863, "bond_order": 0.61, "charge": -0.87, "hydrogen_bonds_accepted": 1, "angle_from_the_leaving_atom": 92}, {"atoms": "Ge6–F8", "group": "F", "length_ang": 1.833, "bond_order": 0.51, "charge": -0.64, "hydrogen_bonds_accepted": 0, "angle_from_the_leaving_atom": 94}, {"atoms": "Ge6–F9", "group": "F", "length_ang": 1.861, "bond_order": 0.49, "charge": -0.65, "hydrogen_bonds_accepted": 0, "angle_from_the_leaving_atom": 175}, {"atoms": "Ge6–O10", "group": "OH", "length_ang": 1.853, "bond_order": 0.62, "charge": -0.86, "hydrogen_bonds_accepted": 1, "angle_from_the_leaving_atom": 89}, {"atoms": "Ge6–O13", "group": "OH₂", "length_ang": 2.136, "bond_order": 0.31, "charge": -0.7, "hydrogen_bonds_accepted": 0, "angle_from_the_leaving_atom": 90}]}, {"point": "saddle 5", "what": "Between the two ends of its descents, H20 moves from O7 to O12 and H22 moves from O12 to O5.", "unstable_mode_per_cm": "516i", "that_mode_mostly_changes": ["O5–H22", "O12–H22"], "free_energy_at_25_C_kJ_per_mol": {"ωB97M-V": -48.5, "PBE0-D3(BJ)": -39.8, "r²SCAN-D4": -63.2, "LC-ωPBE-D3(BJ)": -40.1, "ωB97M-V in C-PCM": -63.3}, "energy_without_thermal_terms_by_ωB97M-V_kJ_per_mol": -136.0, "centre": "Ge6", "centre's_charge": 1.73, "centre's_neighbours": [{"atoms": "Ge6–O5", "group": "O(Ge), which leaves", "length_ang": 1.986, "bond_order": 0.43, "charge": -0.88, "hydrogen_bonds_accepted": 1}, {"atoms": "Ge6–O7", "group": "OH", "length_ang": 1.881, "bond_order": 0.58, "charge": -0.88, "hydrogen_bonds_accepted": 1, "angle_from_the_leaving_atom": 90}, {"atoms": "Ge6–F8", "group": "F", "length_ang": 1.893, "bond_order": 0.45, "charge": -0.63, "hydrogen_bonds_accepted": 1, "angle_from_the_leaving_atom": 86}, {"atoms": "Ge6–F9", "group": "F", "length_ang": 1.852, "bond_order": 0.5, "charge": -0.65, "hydrogen_bonds_accepted": 0, "angle_from_the_leaving_atom": 174}, {"atoms": "Ge6–O10", "group": "OH", "length_ang": 1.883, "bond_order": 0.59, "charge": -0.87, "hydrogen_bonds_accepted": 1, "angle_from_the_leaving_atom": 87}, {"atoms": "Ge6–O13", "group": "OH", "length_ang": 1.868, "bond_order": 0.61, "charge": -0.86, "hydrogen_bonds_accepted": 1, "angle_from_the_leaving_atom": 90}], "other_changing_bonds": [{"atoms": "O5–H22", "length_ang": 1.262, "bond_order": 0.36}, {"atoms": "O7–H20", "length_ang": 1.679, "bond_order": 0.13}, {"atoms": "O12–H22", "length_ang": 1.16, "bond_order": 0.47}]}, {"point": "intermediate 5", "what": "an adduct", "molecules": "Ge₂H₇O₇F₂⁻ + 2 H₂O", "free_energy_at_25_C_kJ_per_mol": {"ωB97M-V": -68.5, "PBE0-D3(BJ)": -57.3, "r²SCAN-D4": -74.8, "LC-ωPBE-D3(BJ)": -59.0, "ωB97M-V in C-PCM": -83.1}, "energy_without_thermal_terms_by_ωB97M-V_kJ_per_mol": -159.7, "centre": "Ge6", "centre's_charge": 1.76, "centre's_neighbours": [{"atoms": "Ge6–O5", "group": "OH(Ge), which leaves", "length_ang": 2.193, "bond_order": 0.27, "charge": -0.81, "hydrogen_bonds_accepted": 0}, {"atoms": "Ge6–O7", "group": "OH", "length_ang": 1.856, "bond_order": 0.62, "charge": -0.86, "hydrogen_bonds_accepted": 1, "angle_from_the_leaving_atom": 86}, {"atoms": "Ge6–F8", "group": "F", "length_ang": 1.839, "bond_order": 0.51, "charge": -0.64, "hydrogen_bonds_accepted": 0, "angle_from_the_leaving_atom": 83}, {"atoms": "Ge6–F9", "group": "F", "length_ang": 1.832, "bond_order": 0.52, "charge": -0.64, "hydrogen_bonds_accepted": 0, "angle_from_the_leaving_atom": 175}, {"atoms": "Ge6–O10", "group": "OH", "length_ang": 1.865, "bond_order": 0.61, "charge": -0.86, "hydrogen_bonds_accepted": 1, "angle_from_the_leaving_atom": 85}, {"atoms": "Ge6–O13", "group": "OH", "length_ang": 1.858, "bond_order": 0.6, "charge": -0.87, "hydrogen_bonds_accepted": 1, "angle_from_the_leaving_atom": 89}]}, {"point": "saddle 6", "what": "Between the two ends of its descents, Ge6–O5 breaks.", "unstable_mode_per_cm": "33i", "that_mode_mostly_changes": ["O5–Ge6"], "free_energy_at_25_C_kJ_per_mol": {"ωB97M-V": -66.5, "PBE0-D3(BJ)": -56.6, "r²SCAN-D4": -72.6, "LC-ωPBE-D3(BJ)": -55.5, "ωB97M-V in C-PCM": -82.9}, "energy_without_thermal_terms_by_ωB97M-V_kJ_per_mol": -162.1, "centre": "Ge6", "centre's_charge": 1.78, "centre's_neighbours": [{"atoms": "Ge6–O5", "group": "OH(Ge), which leaves", "length_ang": 2.86, "bond_order": 0.07, "charge": -0.86, "hydrogen_bonds_accepted": 0}, {"atoms": "Ge6–O7", "group": "OH", "length_ang": 1.83, "bond_order": 0.67, "charge": -0.85, "hydrogen_bonds_accepted": 1, "angle_from_the_leaving_atom": 79}, {"atoms": "Ge6–F8", "group": "F", "length_ang": 1.854, "bond_order": 0.5, "charge": -0.64, "hydrogen_bonds_accepted": 0, "angle_from_the_leaving_atom": 82}, {"atoms": "Ge6–F9", "group": "F", "length_ang": 1.797, "bond_order": 0.56, "charge": -0.61, "hydrogen_bonds_accepted": 0, "angle_from_the_leaving_atom": 176}, {"atoms": "Ge6–O10", "group": "OH", "length_ang": 1.837, "bond_order": 0.66, "charge": -0.84, "hydrogen_bonds_accepted": 1, "angle_from_the_leaving_atom": 79}, {"atoms": "Ge6–O13", "group": "OH", "length_ang": 1.835, "bond_order": 0.65, "charge": -0.86, "hydrogen_bonds_accepted": 1, "angle_from_the_leaving_atom": 84}]}, {"point": "the products' complex", "molecules": "GeH₃O₃F₂⁻ + GeH₄O₄ + 2 H₂O", "free_energy_at_25_C_kJ_per_mol": {"ωB97M-V": -99.0, "PBE0-D3(BJ)": -92.0, "r²SCAN-D4": -103.5, "LC-ωPBE-D3(BJ)": -91.1, "ωB97M-V in C-PCM": -108.2}, "energy_without_thermal_terms_by_ωB97M-V_kJ_per_mol": -189.4, "centre": "Ge6", "centre's_charge": 1.8, "centre's_neighbours": [{"atoms": "Ge6–O5", "group": "OH(Ge), which leaves", "length_ang": 3.905, "bond_order": 0, "charge": -0.9, "hydrogen_bonds_accepted": 0}, {"atoms": "Ge6–O7", "group": "OH", "length_ang": 1.812, "bond_order": 0.69, "charge": -0.84, "hydrogen_bonds_accepted": 1}, {"atoms": "Ge6–F8", "group": "F", "length_ang": 1.844, "bond_order": 0.5, "charge": -0.65, "hydrogen_bonds_accepted": 0}, {"atoms": "Ge6–F9", "group": "F", "length_ang": 1.886, "bond_order": 0.44, "charge": -0.62, "hydrogen_bonds_accepted": 1}, {"atoms": "Ge6–O10", "group": "OH", "length_ang": 1.792, "bond_order": 0.73, "charge": -0.86, "hydrogen_bonds_accepted": 1}, {"atoms": "Ge6–O13", "group": "OH", "length_ang": 1.796, "bond_order": 0.74, "charge": -0.88, "hydrogen_bonds_accepted": 0}]}], "barrier": {"at_25_C_kJ_per_mol": {"ωB97M-V": 59.4, "PBE0-D3(BJ)": 57.9, "r²SCAN-D4": 46.9, "LC-ωPBE-D3(BJ)": 58.2, "ωB97M-V in C-PCM": 59.5}, "range_over_the_methods_kJ_per_mol": 12.6, "that_range_as_percent_of_ωB97M-V's_barrier": 21, "by_ωB97M-V_it_runs": "from intermediate 3 to saddle 5", "its_parts_by_ωB97M-V_kJ_per_mol": {"energy_in_a_vacuum": 68.5, "the_continuum": -5.1, "zero_point_energy": -9.8, "thermal_enthalpy": -4.4, "minus_T_times_entropy": 10.3}, "the_same_rise_by_the_structures'_B3LYP-D4_kJ_per_mol": 56.0}, "rates": [{"celsius": 25, "barrier_by_ωB97M-V_kJ_per_mol": 59.4, "log10_of_the_rate_per_second_with_1_mol_per_L_of_etchant": {"ωB97M-V": 2.4, "PBE0-D3(BJ)": 2.7, "r²SCAN-D4": 4.6, "LC-ωPBE-D3(BJ)": 2.6, "ωB97M-V in C-PCM": 2.4}}, {"celsius": 80, "barrier_by_ωB97M-V_kJ_per_mol": 60.9, "log10_of_the_rate_per_second_with_1_mol_per_L_of_etchant": {"ωB97M-V": 3.9, "PBE0-D3(BJ)": 4.1, "r²SCAN-D4": 5.7, "LC-ωPBE-D3(BJ)": 4.0, "ωB97M-V in C-PCM": 3.8}}], "another_path": {"mechanism": "associative: the centre takes a new group, and the bond breaks afterwards", "points": ["the reactants' complex", {"point": "saddle 7", "what": "Between the two ends of its descents, Ge6–O13 forms, H17 moves from O11 to O7 and H24 moves from O13 to O11.", "unstable_mode_per_cm": "884i", "that_mode_mostly_changes": ["O11–H17", "O7–H17"], "free_energy_at_25_C_kJ_per_mol": {"ωB97M-V": -16.9, "PBE0-D3(BJ)": -20.7, "r²SCAN-D4": -33.5, "LC-ωPBE-D3(BJ)": -12.1, "ωB97M-V in C-PCM": -33.0}, "energy_without_thermal_terms_by_ωB97M-V_kJ_per_mol": -97.7, "centre": "Ge6", "centre's_charge": 1.79, "centre's_neighbours": [{"atoms": "Ge6–O5", "group": "O(Ge), which leaves", "length_ang": 1.786, "bond_order": 0.71, "charge": -0.94, "hydrogen_bonds_accepted": 0}, {"atoms": "Ge6–O7", "group": "OH", "length_ang": 1.733, "bond_order": 0.94, "charge": -0.99, "hydrogen_bonds_accepted": 0, "angle_from_the_leaving_atom": 126}, {"atoms": "Ge6–F8", "group": "F", "length_ang": 1.823, "bond_order": 0.53, "charge": -0.63, "hydrogen_bonds_accepted": 0, "angle_from_the_leaving_atom": 92}, {"atoms": "Ge6–F9", "group": "F", "length_ang": 1.781, "bond_order": 0.58, "charge": -0.59, "hydrogen_bonds_accepted": 0, "angle_from_the_leaving_atom": 111}, {"atoms": "Ge6–O13", "group": "OH₂", "length_ang": 2.153, "bond_order": 0.32, "charge": -0.73, "hydrogen_bonds_accepted": 0, "angle_from_the_leaving_atom": 89}], "other_changing_bonds": [{"atoms": "O7–H17", "length_ang": 1.209, "bond_order": 0.42}, {"atoms": "O11–H17", "length_ang": 1.213, "bond_order": 0.43}]}, "intermediate 3", "saddle 4", "intermediate 4", "saddle 5", "intermediate 5", "saddle 6", "the products' complex"], "barrier_at_25_C_kJ_per_mol": {"ωB97M-V": 59.4, "PBE0-D3(BJ)": 57.9, "r²SCAN-D4": 46.9, "LC-ωPBE-D3(BJ)": 58.2, "ωB97M-V in C-PCM": 59.5}}, "net_reaction": {"about": "That bond's reaction with the neutral reagent, between separate molecules in the continuum with no explicit water, each at 1 mol/L but for water, which is pure. Against eight measured equilibria, ωB97M-V's net reactions are 28 kJ/mol (109%) too favourable for the four in which HF replaces a borate's OH, and 6 (47%) off on average for the rest.", "smiles": "O + [OH][Ge]([OH])([OH])[O][Ge]([OH])([F])[F] >> [OH][Ge]([OH])([F])[F] + [OH][Ge]([OH])([OH])[OH]", "free_energy_at_25_C_kJ_per_mol": {"ωB97M-V": -7.5, "PBE0-D3(BJ)": -7.4, "r²SCAN-D4": -7.8, "LC-ωPBE-D3(BJ)": -7.5, "CCSD(T)": -6.0, "ωB97M-V in C-PCM": -3.8}, "energy_without_thermal_terms_by_ωB97M-V_kJ_per_mol": 11.1}, "other_saddles_or_held_points": {"about": "These are the structures' own B3LYP-D4 energies, with no thermal terms, above the reactants' complex. None is on the paths above.", "list": [{"between": ["intermediate 3", "an adduct"], "is_a_saddle": true, "energy_kJ_per_mol": 29.6, "changing_bonds_ang": ["O–H 1.20", "O–H 1.60", "O–H 1.23"]}, {"between": ["the products' complex", "an adduct"], "is_a_saddle": true, "energy_kJ_per_mol": 33.3, "changing_bonds_ang": ["O–H 1.19", "O–Ge 2.16", "O–H 1.24"]}, {"between": ["an adduct", "an adduct"], "is_a_saddle": true, "energy_kJ_per_mol": 35.5, "changing_bonds_ang": ["O–H 1.22", "O–H 1.21"]}, {"between": ["the reactants' complex", "intermediate 2"], "is_a_saddle": true, "energy_kJ_per_mol": 38.3, "changing_bonds_ang": ["Ge–O 2.19", "O–H 1.13", "O–H 1.31"]}]}, "starts_in_the_search": 9606, "series": ["Ge–OGe(OH)₃, with OH or F on the centre, in which what changes is the number of F groups on the centre", "M(OH)F₂–OM(OH)₃, in which what changes is the element M", "Ge(OH)F₂–OGe(OH)₃ with each etchant"], "structures_ang": {"the separate cluster": ["O 1.131 0.783 0.868", "Ge -0.602 0.961 0.509", "O -1.094 2.506 -0.176", "O -1.677 0.795 1.894", "O -0.863 -0.346 -0.683", "Ge 0.219 -1.614 -1.197", "O 1.834 -1.576 -0.527", "F -0.522 -3.158 -0.874", "F 0.297 -1.611 -2.938", "H 1.449 1.321 1.614", "H -0.600 2.736 -0.981", "H -1.491 0.001 2.423", "H 1.917 -0.797 0.069"], "the reactants' complex": ["O -1.937 -2.242 -2.250", "Ge -1.157 -0.902 -1.401", "O -1.586 -1.127 0.300", "O -1.706 0.639 -2.069", "O 0.603 -1.089 -1.639", "Ge 1.984 -0.312 -0.861", "O 1.810 1.145 -0.015", "F 2.681 -1.617 0.129", "F 3.189 -0.275 -2.153", "O 0.445 -2.122 1.977", "O -0.393 2.489 -0.607", "O -1.595 1.222 1.581", "O 0.931 0.628 2.532", "H -1.670 -2.302 -3.182", "H 1.231 -2.244 1.420", "H -1.252 1.400 -1.615", "H -0.267 -1.872 1.345", "H 0.488 2.042 -0.417", "H -0.195 3.394 -0.889", "H -1.652 -0.248 0.782", "H -1.328 1.820 0.849", "H -0.741 1.065 2.057", "H 0.808 -0.346 2.481", "H 1.309 0.854 1.643"], "saddle 1": ["O -0.703 -1.647 1.813", "Ge -1.815 -0.461 1.123", "O -3.481 -1.044 1.371", "O -1.837 1.063 2.020", "O -1.606 -0.212 -0.619", "Ge -0.199 0.097 -1.663", "O 1.111 -0.975 -1.917", "F -0.029 1.855 -1.944", "F -1.162 -0.092 -3.189", "O -0.411 3.052 0.698", "O 0.860 0.679 0.292", "O 3.294 0.030 -0.806", "O 1.081 -2.700 0.097", "H -0.050 -2.020 1.153", "H -3.575 -1.984 1.148", "H -1.355 1.790 1.562", "H -0.230 3.937 1.050", "H -0.570 3.166 -0.255", "H 0.680 1.610 0.543", "H 1.826 0.594 0.114", "H 2.553 -0.424 -1.310", "H 3.759 -0.681 -0.339", "H 0.755 -3.547 -0.243", "H 1.103 -2.086 -0.700"], "intermediate 1": ["O 1.309 -1.377 0.883", "Ge -0.462 -1.401 1.073", "O -1.018 -0.333 2.369", "O -0.770 -3.086 1.524", "O -1.286 -1.080 -0.455", "Ge -1.623 0.411 -1.397", "O -1.622 2.015 -0.801", "F -3.430 0.076 -1.418", "F -1.562 -0.004 -3.135", "O 1.777 1.310 0.566", "O -0.566 2.182 1.519", "O 1.707 -1.881 -1.846", "O 0.517 0.572 -1.756", "H 1.630 -0.442 0.840", "H -0.894 0.628 2.132", "H -1.716 -3.305 1.522", "H -1.022 2.170 0.594", "H 2.558 1.879 0.632", "H 1.034 1.777 1.030", "H -0.842 2.993 1.972", "H 2.642 -1.867 -2.097", "H 1.703 -1.859 -0.862", "H 0.942 -0.308 -1.924", "H 0.995 0.928 -0.966"], "saddle 2": ["O 1.382 -1.357 0.892", "Ge -0.390 -1.393 1.089", "O -0.959 -0.306 2.354", "O -0.690 -3.083 1.526", "O -1.207 -1.083 -0.455", "Ge -1.509 0.413 -1.384", "O -1.569 2.011 -0.702", "F -3.314 0.117 -1.446", "F -1.451 0.119 -3.140", "O 1.770 1.346 0.596", "O -0.527 2.107 1.491", "O 1.876 -1.717 -1.847", "O 0.556 0.632 -1.687", "H 1.691 -0.417 0.864", "H -0.829 0.670 2.088", "H -1.636 -3.297 1.558", "H -1.079 2.091 0.352", "H 2.510 1.966 0.663", "H 0.966 1.773 1.042", "H -0.764 2.902 1.987", "H 1.778 -1.785 -0.870", "H 1.354 -2.453 -2.202", "H 1.005 -0.236 -1.886", "H 1.036 0.980 -0.884"], "intermediate 2": ["O -0.369 -3.355 1.168", "Ge 0.144 -1.673 0.824", "O 1.919 -1.752 0.615", "O -0.427 -0.611 2.053", "O -0.559 -1.334 -0.804", "Ge -0.549 0.032 -1.916", "O -0.968 1.409 -0.543", "F -2.168 0.436 -2.532", "F -0.278 -1.005 -3.396", "O -2.635 0.548 1.251", "O 0.687 1.686 1.507", "O 2.723 0.784 -0.112", "O 0.904 1.027 -2.267", "H -0.062 -3.978 0.490", "H 2.278 -0.868 0.345", "H 0.275 0.826 1.857", "H -0.242 1.615 0.121", "H -1.738 1.116 0.052", "H -3.268 -0.118 0.947", "H 0.480 2.388 2.142", "H 2.161 1.224 0.563", "H 2.195 0.890 -0.932", "H 1.348 0.685 -3.061", "H -1.851 0.028 1.630"], "saddle 3": ["O 1.328 -2.726 2.302", "Ge 0.928 -1.113 1.631", "O 2.311 -0.592 0.586", "O 0.556 -0.051 2.931", "O -0.349 -1.397 0.420", "Ge -1.695 -0.440 -0.240", "O -1.782 -0.171 -2.023", "F -2.735 -1.950 -0.430", "F -2.929 0.159 0.911", "O -0.899 1.283 -0.059", "O 0.612 -0.012 -3.387", "O 1.515 1.374 -1.178", "O -0.531 2.014 2.217", "H 1.595 -3.351 1.610", "H 3.101 -0.379 1.109", "H -0.042 1.078 2.590", "H -2.272 -0.903 -2.433", "H -0.005 1.355 -0.511", "H 0.479 0.517 -4.187", "H -0.277 -0.067 -2.963", "H 1.907 0.686 -0.592", "H 1.323 0.909 -2.026", "H -0.760 1.674 1.043", "H -1.378 2.103 2.680"], "intermediate 3": ["O 1.851 2.122 -1.207", "Ge 1.067 0.563 -1.484", "O -0.576 0.735 -2.130", "O 2.083 -0.238 -2.704", "O 1.041 -0.308 0.059", "Ge 0.390 -1.949 0.365", "O 1.470 -3.191 1.067", "F 0.820 -2.491 -1.390", "F -0.071 -1.416 2.083", "O 0.526 3.209 0.903", "O -2.425 0.329 -0.181", "O -0.956 1.171 2.063", "O -1.356 -2.276 0.048", "H 1.397 2.588 -0.454", "H -1.268 0.634 -1.420", "H 1.899 -1.195 -2.667", "H 1.900 -3.691 0.355", "H -0.148 3.835 0.597", "H -2.212 -0.625 -0.082", "H -2.021 0.733 0.619", "H -1.392 1.372 2.904", "H -0.578 0.270 2.166", "H 0.016 2.479 1.329", "H -1.456 -2.659 -0.839"], "saddle 4": ["O 0.894 1.934 -2.340", "Ge 1.151 0.730 -1.064", "O 0.825 -0.918 -1.712", "O 2.844 0.868 -0.562", "O 0.082 1.013 0.282", "Ge -1.251 0.086 1.144", "O -2.168 -0.067 -0.425", "F -1.930 1.560 1.910", "F -2.522 -0.997 1.954", "O -0.023 -0.513 2.352", "O 2.672 -0.574 1.780", "O -1.861 1.748 -2.471", "O -0.460 -2.433 0.143", "H -0.083 1.982 -2.502", "H 0.081 -2.015 -0.565", "H 2.931 0.382 0.300", "H -2.983 -0.578 -0.298", "H -0.415 -1.181 2.936", "H 1.707 -0.553 2.002", "H -2.306 2.567 -2.204", "H -2.022 1.117 -1.725", "H 0.186 -2.731 0.800", "H 3.113 -0.179 2.547", "H 1.539 -1.247 -2.282"], "intermediate 4": ["O 2.414 -1.255 0.131", "Ge 2.061 0.484 0.223", "O 2.034 1.050 1.908", "O 3.466 1.302 -0.515", "O 0.568 0.884 -0.603", "Ge -1.091 1.393 0.054", "O -0.336 2.213 1.546", "F -1.138 2.938 -0.931", "F -2.773 1.748 0.768", "O -1.901 0.369 -1.261", "O -0.026 -2.481 0.132", "O -0.998 -1.919 -2.283", "O -1.166 -0.359 1.273", "H 1.578 -1.783 0.159", "H -0.756 -1.182 0.874", "H 3.703 0.923 -1.376", "H -1.032 2.465 2.172", "H -2.863 0.402 -1.151", "H -0.694 -0.202 2.107", "H -1.332 -1.037 -1.957", "H -0.363 -2.410 -0.805", "H -0.300 -1.710 -2.921", "H -0.232 -3.376 0.441", "H 1.177 1.542 2.015"], "saddle 5": ["O 3.152 0.101 -1.578", "Ge 1.876 0.987 -0.725", "O 2.687 1.488 0.776", "O 1.291 2.358 -1.690", "O 0.475 -0.029 -0.351", "Ge -1.176 0.694 0.485", "O -2.209 -0.577 -0.439", "F -0.021 1.848 1.442", "F -2.632 1.528 1.270", "O -1.245 1.934 -0.930", "O -0.238 -3.057 1.408", "O -0.266 -2.189 -1.072", "O -1.027 -0.538 1.881", "H 2.914 -0.094 -2.499", "H -0.494 -0.141 2.585", "H 0.305 2.383 -1.526", "H -2.606 -0.147 -1.211", "H -1.794 2.686 -0.663", "H -0.500 -2.124 1.659", "H -1.190 -1.791 -0.995", "H -0.180 -2.703 -0.209", "H 0.253 -1.187 -0.801", "H 0.643 -3.189 1.790", "H 1.980 1.758 1.394"], "intermediate 5": ["O 2.023 1.338 1.391", "Ge 2.045 0.182 0.059", "O 3.329 0.543 -1.113", "O 2.394 -1.481 0.513", "O 0.418 0.337 -0.696", "Ge -1.453 0.986 0.247", "O -2.250 -0.408 -0.684", "F -1.612 2.003 -1.277", "F -3.027 1.641 0.918", "O -0.411 2.318 1.033", "O 0.082 -2.528 1.382", "O -0.520 -1.372 -2.483", "O -1.100 -0.148 1.676", "H 1.138 1.809 1.364", "H -0.687 0.333 2.409", "H 1.570 -1.936 0.851", "H -2.435 -1.132 -0.067", "H -0.371 3.087 0.444", "H -0.402 -1.660 1.477", "H -0.657 -1.003 -3.369", "H -1.322 -1.111 -1.958", "H 0.237 -0.303 -1.445", "H -0.363 -2.987 0.654", "H 3.375 1.490 -1.327"], "saddle 6": ["O 2.498 -1.359 0.490", "Ge 2.167 0.294 -0.036", "O 2.020 1.462 1.286", "O 3.629 0.678 -0.979", "O 0.664 0.438 -0.981", "Ge -1.727 1.043 0.467", "O -2.335 -0.263 -0.661", "F -1.951 2.248 -0.925", "F -3.250 1.513 1.300", "O -0.543 2.238 1.206", "O 0.125 -2.578 0.892", "O -0.516 -1.914 -1.757", "O -1.138 -0.271 1.605", "H 1.654 -1.851 0.698", "H -0.603 0.115 2.315", "H 3.685 1.623 -1.196", "H -2.763 0.163 -1.420", "H -0.578 3.076 0.718", "H -0.377 -1.774 1.179", "H -0.755 -2.220 -2.644", "H -1.292 -1.395 -1.420", "H 0.401 -0.413 -1.406", "H -0.095 -2.643 -0.059", "H 1.079 1.788 1.330"], "the products' complex": ["O 1.776 -1.359 0.675", "Ge 2.118 -0.324 -0.729", "O 1.103 -0.773 -2.111", "O 3.803 -0.679 -1.162", "O 1.989 1.391 -0.300", "Ge -1.892 1.054 -0.572", "O -0.579 2.286 -0.372", "F -2.216 1.645 -2.289", "F -1.552 0.522 1.205", "O -1.468 -0.569 -1.202", "O 0.683 0.118 2.629", "O -0.706 -2.603 0.453", "O -3.587 1.450 -0.128", "H 1.455 -0.817 1.451", "H -3.731 1.256 0.811", "H 4.068 -0.255 -1.995", "H -0.563 2.859 -1.157", "H -1.309 -1.243 -0.494", "H -0.162 0.295 2.155", "H 0.213 -2.261 0.550", "H 1.046 1.704 -0.298", "H -1.062 -2.618 1.355", "H 0.433 -0.403 3.408", "H 0.141 -0.678 -1.883"], "saddle 7": ["O -0.418 -3.698 0.277", "Ge -0.228 -1.938 0.180", "O 1.207 -1.450 -0.756", "O -0.231 -1.271 1.815", "O -1.632 -1.474 -0.785", "Ge -2.208 0.077 -1.458", "O -2.358 1.569 -0.588", "F -3.952 -0.437 -1.327", "F -2.327 -0.004 -3.233", "O 0.897 1.187 1.849", "O -0.171 2.490 -0.132", "O 3.000 -0.146 0.745", "O -0.170 0.601 -1.916", "H 0.256 -4.113 0.840", "H 1.918 -1.030 -0.191", "H 0.147 -0.350 1.853", "H -1.303 2.101 -0.331", "H 0.495 1.783 1.137", "H 0.902 1.698 2.672", "H -0.099 3.435 -0.327", "H 3.428 -0.699 1.416", "H 2.336 0.396 1.240", "H 0.468 -0.111 -1.660", "H 0.045 1.385 -1.321"]}, "run_times": ["search by a learned potential (OrbMol-v2) plus a model of solvation (24 atoms): 671 s on 32 vCPUs (AMD EPYC).", "convergence of saddles, with the descents to their ends, by B3LYP-D4 in C-PCM water, in PySCF, 14 runs (24 atoms): 272 to 1,256 s each on 8 vCPUs (AMD EPYC).", "relaxation of the lowest candidates by B3LYP-D4 in C-PCM water, in PySCF, 9 runs (13 to 24 atoms): 62 to 552 s each on 8 vCPUs (AMD EPYC, Intel Xeon).", "vibrations by B3LYP-D4 in C-PCM water, in PySCF, 15 runs (13 to 24 atoms): 226 to 1,344 s each on 16 vCPUs (AMD EPYC, Intel Xeon).", "search by a learned potential (OrbMol-v2) plus a model of solvation, 2 runs (11 to 13 atoms): 103 to 298 s each on 16 vCPUs (AMD EPYC).", "relaxation of the lowest candidates by B3LYP-D4 in C-PCM water, in PySCF, 4 runs (3 to 11 atoms): 17 to 108 s each on 4 vCPUs (AMD EPYC, Intel Xeon).", "vibrations by B3LYP-D4 in C-PCM water, in PySCF, 4 runs (3 to 11 atoms): 7 to 126 s each on 4 vCPUs (AMD EPYC).", "search by a learned potential (OrbMol-v2) plus a model of solvation, 3 runs (3 to 9 atoms): 10 to 198 s each on 4 vCPUs (AMD EPYC, Intel Xeon).", "def2-TZVPD single points in PySCF, in four functionals in SMD water, and in ωB97M-V also in C-PCM and a vacuum, 14 runs (24 atoms): 522 to 775 s each on 8 vCPUs (AMD EPYC, Intel Xeon).", "def2-TZVPD single points in PySCF, in four functionals in SMD water, and in ωB97M-V also in C-PCM and a vacuum, 5 runs (3 to 13 atoms): 18 to 304 s each on 4 vCPUs (AMD EPYC)."]}